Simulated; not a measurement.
{"material": "amorphous SiO₂/largely crystalline HfO₂ with an oxide layer of 75% Sn and 25% C", "family": "dipole layers between amorphous silica and largely crystalline hafnia", "design": {"dopant": "C", "codopant": "Sn", "share": 75}, "added_cations_1e14_per_cm2": {"C": 1.81, "Sn": 5.44}, "method": "Learned potentials made this structure. NEP89 quenched the two films, and PET-MAD relaxed them, and then, with every mass set to 25 u, melted the middle of the stack at 5000 K, held it at 3200 K for 4.5 ps, cooled it to 1400 K in 9 ps and then to 100 K, and relaxed it. r²SCAN at 500 eV (PAW, Γ point, dipole correction) then relaxed it for up to 12 steps, towards 0.12 eV/Å. Atoms tagged 0 stayed where the potentials put them, and those tagged 2 moved as one body. The undoped stacks' and crystalline oxides' values were calculated beforehand in the DFT code, with the same PAW files. A threshold shift is the vacuum step of a blank, which is the same stack with a layer of HfO₂, less this stack's. In trials with C alone, no chain of bonds joined the silica to the hafnia in 12 of 16 cells. The shift of such a cell is that of two separate faces with the oxide between them, and not of a bonded gate stack. About half of the carbon was free CO₂.", "check_against_measurements": "This method missed its check: for six elements, differences between mean shifts were 0.32 V off, where 0.25 was allowed and predicting no change gives 0.44. That supports a large change's direction, and not its size. The other quantities are unchecked. No measured shift was compared for C. No measured shift was compared for Sn.", "limits": "There is no silicon channel, gate metal or fixed charge, and the layer was put at the interface by hand. The potentials have no explicit long-range electrostatics. PET-MAD's energies favour large dipoles more than r²SCAN's do, so it probably exaggerates differences between layers. The slab's free faces can set its gap. The melt's height is fixed by an assumed volume for each oxide, which the added thickness mostly repeats.", "note": "This is one small glass. Its step scatters from glass to glass by 0.6 to 1.2 V, depending on the layer, so only the mean of many is a prediction. A state's shares are as the DFT code divides it among the atoms, and another division would give other shares.", "zero_of_the_shifts": "The blank only adds HfO₂ to HfO₂, which should shift nothing, yet its vacuum step lies 0.26 ± 0.05 V from that of the stack with no layer, for an unknown cause. So the zero of these shifts is unsure by about that much, and those from the blank were mostly more negative than the measured ones. This layer's mean shift is negative from the blank and positive from the stack with no layer, so the calculation doesn't show which way it moves a threshold.", "threshold_shift_of_all_cells_V": {"mean": -0.036, "standard_error": 0.083, "cells": 109, "mean_from_the_stack_with_no_layer": 0.243}, "r2SCAN": {"vacuum_step_hafnia_less_silica_eV": -1.06, "slab_gap_eV": 2.756, "highest_filled_state_shares": {"O": 0.93, "Si": 0.0, "Hf": 0.02, "Sn": 0.0, "C": 0.04}, "lowest_empty_state_shares": {"O": 0.58, "Si": 0.06, "Hf": 0.02, "Sn": 0.34, "C": 0.0}, "threshold_shift_V": -0.562, "largest_force_left_eV_per_angstrom": 0.069, "dopants": {"C": {"effective_coordination_number": 2.78, "oxygen_bond_angstrom": 1.274, "share_of_its_oxygens_on_Si": 0.0, "share_of_its_oxygens_on_Hf": 0.5}, "Sn": {"effective_coordination_number": 4.56, "oxygen_bond_angstrom": 1.996, "share_of_its_oxygens_on_Si": 0.41, "share_of_its_oxygens_on_Hf": 0.56}}, "Si_O_Si_bridges": 41, "oxygens_on_one_Si": 14, "O_O_bonds": 0}, "structure_from_the_learned_potentials": {"cell_angstrom": [10.5, 10.5, 29.0], "elements": "O Si O Si O O O Si Si Si Si O O O O O O O Si O O O O O O O O Si Si O O O Si Si Si Si O O O O O Si O Si Si O O Si O O O Si Si Si O O Si O O O O O O O O O O Si Si O O Si O O O O Hf O Hf O Hf O O O O O O O Hf O O O O Hf O Hf Hf Hf Hf Hf O O O O O O O O Hf Hf O O O O O O O O Hf Hf O O Hf O Hf O O Hf O Hf O Hf O O Hf O Hf O Hf Hf O Hf O O O O O O Sn C Sn Sn O Sn O O Sn O C Sn O O O O O O O O", "tags": "111000110111011110001100110111010010110011110001111000000001000001000001122112111111121221121221221122221211112111222112122222222112112122121122111111111111111111111111", "positions_angstrom": [[8.831, 7.317, 11.668], [2.691, 2.987, 10.884], [6.222, 2.517, 9.472], [8.991, 2.382, 6.121], [5.299, 9.043, 7.02], [9.316, 6.219, 5.035], [1.899, 3.202, 12.243], [7.936, 1.198, 11.896], [4.609, 7.704, 7.603], [4.643, 6.628, 12.504], [5.52, 2.149, 10.899], [1.877, 9.668, 9.699], [9.418, 9.768, 7.382], [8.628, 1.217, 13.422], [6.924, 5.519, 9.301], [5.586, 6.203, 11.282], [4.276, 5.28, 9.212], [3.86, 3.095, 7.908], [1.38, 1.75, 6.48], [6.755, 5.609, 5.027], [3.205, 5.932, 12.432], [5.012, 7.654, 9.175], [10.026, 8.776, 5.034], [5.055, 3.831, 5.768], [6.688, 2.218, 12.056], [8.352, 1.341, 10.249], [8.08, 2.36, 7.474], [5.508, 6.168, 9.704], [10.062, 6.407, 11.107], [9.96, 8.978, 9.651], [10.437, 7.407, 7.232], [9.817, 2.473, 15.396], [5.292, 5.45, 5.701], [2.692, 6.386, 6.052], [2.483, 0.576, 9.12], [8.342, 5.941, 8.66], [5.585, 6.122, 13.714], [9.575, 5.68, 9.705], [0.071, 2.704, 6.393], [8.96, 0.892, 5.416], [2.176, 3.99, 9.686], [8.491, 1.599, 15.128], [10.464, 5.354, 12.252], [0.743, 8.966, 10.614], [9.948, 10.167, 5.884], [8.339, 5.241, 7.22], [8.464, 3.611, 5.202], [7.423, 1.617, 8.823], [7.548, 10.039, 11.932], [8.313, 0.268, 16.102], [4.304, 3.155, 11.153], [4.161, 2.634, 6.386], [5.199, 0.071, 7.535], [8.218, 5.172, 5.601], [0.951, 0.298, 5.881], [2.693, 2.35, 5.714], [10.4, 7.28, 5.602], [2.547, 5.174, 7.145], [3.906, 0.121, 8.513], [0.223, 9.705, 11.969], [8.208, 7.57, 8.501], [5.4, 6.366, 7.068], [3.919, 6.022, 5.017], [6.625, 0.3, 8.242], [1.715, 1.569, 8.043], [2.493, 1.46, 10.45], [4.995, 1.237, 6.409], [9.597, 8.398, 8.232], [3.162, 4.442, 8.472], [3.12, 7.67, 6.946], [1.366, 6.71, 5.2], [5.316, 5.78, 15.258], [2.609, 10.407, 16.68], [1.864, 9.772, 23.978], [1.864, 6.274, 23.983], [10.171, 3.931, 18.186], [4.345, 4.634, 19.805], [1.862, 2.771, 23.979], [7.15, 9.807, 17.499], [8.249, 8.013, 17.396], [4.67, 1.169, 19.59], [0.163, 6.331, 20.334], [2.7, 0.977, 19.158], [5.077, 4.174, 15.734], [2.738, 8.422, 18.941], [4.269, 4.524, 21.969], [4.369, 8.227, 12.332], [9.518, 4.53, 21.968], [3.014, 8.023, 23.554], [5.184, 9.851, 20.319], [0.212, 9.721, 20.308], [9.522, 8.022, 21.969], [4.61, 5.743, 18.092], [3.011, 1.022, 23.551], [6.789, 1.024, 22.166], [9.876, 7.629, 16.276], [0.428, 9.772, 22.449], [5.679, 6.274, 22.453], [4.496, 7.951, 19.843], [9.306, 8.031, 19.806], [9.515, 1.028, 21.966], [1.544, 4.524, 22.164], [9.555, 9.776, 23.917], [9.553, 2.776, 23.919], [5.69, 6.259, 20.3], [9.556, 6.274, 23.925], [5.305, 2.855, 20.394], [0.172, 8.008, 18.346], [1.42, 9.83, 18.304], [8.933, 4.264, 19.69], [6.793, 4.525, 22.163], [4.368, 3.121, 18.052], [8.266, 6.304, 19.473], [9.621, 5.756, 15.924], [4.265, 1.023, 21.969], [7.116, 6.273, 23.982], [4.306, 9.775, 23.927], [6.419, 8.998, 14.142], [3.228, 4.733, 16.757], [8.26, 1.024, 23.551], [3.19, 6.363, 20.336], [4.306, 6.271, 23.922], [8.265, 8.023, 23.553], [1.548, 8.023, 22.163], [3.011, 4.521, 23.553], [7.112, 2.776, 23.98], [6.796, 8.022, 22.165], [5.675, 2.775, 22.453], [7.114, 9.772, 23.979], [9.375, 0.966, 19.902], [0.187, 2.712, 20.356], [5.676, 9.772, 22.454], [6.138, 1.074, 18.113], [8.235, 9.829, 19.343], [0.426, 2.774, 22.45], [7.172, 2.479, 15.473], [8.263, 4.524, 23.552], [1.54, 1.023, 22.162], [1.451, 2.596, 18.734], [0.428, 6.275, 22.453], [2.424, 4.28, 19.249], [6.68, 6.408, 18.068], [4.27, 8.029, 21.972], [4.302, 2.773, 23.921], [6.566, 6.297, 16.118], [7.181, 4.337, 18.225], [3.821, 6.272, 15.592], [5.066, 0.574, 10.984], [6.158, 2.979, 17.096], [2.05, 9.673, 15.745], [1.683, 4.948, 13.057], [5.472, 9.784, 12.383], [1.616, 5.952, 17.234], [9.08, 8.915, 12.766], [0.948, 9.08, 16.358], [9.35, 8.407, 14.572], [0.118, 4.094, 16.183], [1.661, 4.663, 14.954], [5.702, 9.823, 14.836], [1.682, 6.515, 19.086], [2.36, 9.466, 14.612], [0.134, 0.969, 18.306], [1.804, 3.13, 16.854], [0.913, 7.353, 10.871], [5.883, 8.279, 18.368], [8.132, 2.488, 19.866], [5.64, 9.77, 16.086], [5.04, 0.218, 14.158]]}, "structure_after_r2SCAN": {"cell_angstrom": [10.5, 10.5, 29.0], "elements": "O Si O Si O O O Si Si Si Si O O O O O O O Si O O O O O O O O Si Si O O O Si Si Si Si O O O O O Si O Si Si O O Si O O O Si Si Si O O Si O O O O O O O O O O Si Si O O Si O O O O Hf O Hf O Hf O O O O O O O Hf O O O O Hf O Hf Hf Hf Hf Hf O O O O O O O O Hf Hf O O O O O O O O Hf Hf O O Hf O Hf O O Hf O Hf O Hf O O Hf O Hf O Hf Hf O Hf O O O O O O Sn C Sn Sn O Sn O O Sn O C Sn O O O O O O O O", "tags": "111000110111011110001100110111010010110011110001111000000001000001000001122112111111121221121221221122221211112111222112122222222112112122121122111111111111111111111111", "positions_angstrom": [[8.869, 7.408, 11.73], [2.674, 3.014, 10.874], [6.199, 2.564, 9.392], [8.991, 2.382, 6.121], [5.299, 9.043, 7.02], [9.316, 6.219, 5.035], [1.941, 3.293, 12.26], [7.965, 1.428, 11.879], [4.609, 7.704, 7.603], [4.702, 6.788, 12.412], [5.513, 2.229, 10.829], [1.902, 9.67, 9.659], [9.418, 9.768, 7.382], [8.688, 1.671, 13.338], [6.922, 5.498, 9.27], [5.637, 6.225, 11.245], [4.271, 5.28, 9.213], [3.86, 3.095, 7.908], [1.38, 1.75, 6.48], [6.755, 5.609, 5.027], [3.269, 6.082, 12.36], [5.014, 7.649, 9.165], [10.026, 8.776, 5.034], [5.055, 3.831, 5.768], [6.658, 2.37, 11.984], [8.351, 1.455, 10.225], [8.08, 2.36, 7.474], [5.516, 6.163, 9.675], [10.054, 6.463, 11.116], [9.981, 8.964, 9.648], [10.437, 7.407, 7.232], [9.895, 2.99, 15.241], [5.292, 5.45, 5.701], [2.692, 6.386, 6.052], [2.492, 0.594, 9.122], [8.342, 5.941, 8.66], [5.684, 6.443, 13.635], [9.563, 5.728, 9.724], [0.071, 2.704, 6.393], [8.96, 0.892, 5.416], [2.148, 4.005, 9.669], [8.557, 2.111, 15.011], [10.468, 5.371, 12.213], [0.784, 8.987, 10.588], [9.948, 10.167, 5.884], [8.339, 5.241, 7.22], [8.464, 3.611, 5.202], [7.408, 1.641, 8.807], [7.636, 10.253, 12.034], [8.394, 0.803, 16.002], [4.282, 3.208, 11.086], [4.161, 2.634, 6.386], [5.199, 0.071, 7.535], [8.218, 5.172, 5.601], [0.951, 0.298, 5.881], [2.693, 2.35, 5.714], [10.4, 7.28, 5.602], [2.547, 5.174, 7.145], [3.906, 0.121, 8.513], [0.305, 9.783, 11.915], [8.208, 7.57, 8.501], [5.4, 6.366, 7.068], [3.919, 6.022, 5.017], [6.625, 0.3, 8.242], [1.715, 1.569, 8.043], [2.47, 1.479, 10.458], [4.995, 1.237, 6.409], [9.597, 8.398, 8.232], [3.162, 4.442, 8.472], [3.12, 7.67, 6.946], [1.366, 6.71, 5.2], [5.405, 6.288, 15.199], [2.668, 11.121, 16.562], [1.987, 10.425, 23.866], [1.988, 6.928, 23.87], [10.263, 4.51, 18.069], [4.459, 5.272, 19.696], [1.986, 3.425, 23.866], [7.274, 10.372, 17.425], [8.418, 8.574, 17.35], [4.772, 1.819, 19.499], [0.3, 6.973, 20.224], [2.799, 1.626, 19.087], [5.118, 4.708, 15.706], [2.882, 9.085, 18.824], [4.392, 5.178, 21.856], [4.431, 8.375, 12.145], [9.642, 5.183, 21.855], [3.138, 8.676, 23.442], [5.315, 10.498, 20.199], [0.333, 10.381, 20.202], [9.646, 8.675, 21.857], [4.719, 6.35, 17.975], [3.135, 1.676, 23.439], [6.913, 1.678, 22.053], [10.098, 8.103, 16.278], [0.552, 10.426, 22.337], [5.803, 6.927, 22.341], [4.621, 8.603, 19.737], [9.407, 8.649, 19.708], [9.639, 1.682, 21.854], [1.667, 5.178, 22.052], [9.678, 10.43, 23.805], [9.676, 3.43, 23.806], [5.798, 6.886, 20.176], [9.68, 6.927, 23.812], [5.423, 3.5, 20.296], [0.312, 8.658, 18.293], [1.539, 10.485, 18.214], [9.07, 4.875, 19.611], [6.917, 5.179, 22.05], [4.459, 3.696, 18.004], [8.397, 6.897, 19.404], [9.638, 6.268, 15.903], [4.388, 1.677, 21.856], [7.239, 6.927, 23.869], [4.429, 10.428, 23.814], [6.329, 9.223, 14.178], [3.273, 5.364, 16.695], [8.384, 1.678, 23.438], [3.307, 7.008, 20.23], [4.429, 6.925, 23.81], [8.388, 8.676, 23.44], [1.672, 8.677, 22.05], [3.135, 5.175, 23.44], [7.236, 3.429, 23.867], [6.919, 8.676, 22.052], [5.799, 3.428, 22.34], [7.238, 10.426, 23.867], [9.49, 1.598, 19.8], [0.307, 3.387, 20.244], [5.8, 10.426, 22.341], [6.256, 1.666, 18.017], [8.363, 10.461, 19.251], [0.55, 3.428, 22.337], [7.264, 3.031, 15.39], [8.386, 5.178, 23.44], [1.664, 1.677, 22.05], [1.558, 3.234, 18.626], [0.552, 6.928, 22.34], [2.53, 4.996, 19.012], [6.819, 6.988, 17.975], [4.394, 8.683, 21.859], [4.426, 3.427, 23.809], [6.65, 6.848, 16.031], [7.27, 4.919, 18.133], [3.913, 6.831, 15.477], [5.109, 0.647, 10.916], [6.247, 3.547, 17.014], [2.122, 10.354, 15.646], [1.743, 5.093, 12.945], [5.518, 9.929, 12.362], [1.652, 6.683, 17.088], [9.165, 9.06, 12.733], [1.078, 9.691, 16.277], [9.483, 8.836, 14.573], [0.147, 4.608, 16.054], [1.656, 5.268, 14.844], [5.738, 10.204, 14.792], [1.814, 7.177, 18.974], [2.411, 10.178, 14.499], [0.25, 1.624, 18.203], [1.88, 3.744, 16.739], [0.932, 7.378, 10.887], [6.033, 8.865, 18.288], [8.25, 3.114, 19.787], [5.736, 10.311, 16.037], [5.136, 0.565, 14.021]]}, "run_times": ["melt and quench of 2 cells with the learned potential PET-MAD, 64 runs (168 atoms): 2,251 to 5,944 s each on 4 vCPUs (AMD EPYC, Intel Xeon).", "r²SCAN relaxation, 119 runs (168 atoms): 182 to 920 s each on 16 vCPUs (AMD EPYC, Intel Xeon).", "HSE06 single point, 4 runs (168 atoms): 528 to 928 s each on 16 vCPUs (AMD EPYC, Intel Xeon)."]}